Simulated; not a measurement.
{"formula": "K2Na3OsO6", "space_group": "C2/m", "property": "magnetic ground state among collinear orders", "method": {"name": "r²SCAN", "program": "dft", "known_error": "On insulators without a U in our tests, it told rightly whether a magnet has a net moment or is an antiferromagnet in 124 of 135, missed measured ordered moments by 0.4 μB on average, and gave an order to 9 of 22 that really have none. Its competing phases and elements may have used any of our builds. Put on one zero, their energies agreed within 0.13 meV per atom in nine of ten, but about one magnetic run in fifty ended in another state."}, "notes": ["The moments are spins alone, and a site's is that within a sphere whose radius is about 0.4 of its atom's shortest bond. That holds only a third to three quarters of a 4d or 5d ion's spin.", "A label such as O2 counts that element's sites, in the structure's order.", "The values with spin–orbit coupling rest on a further run, with no atom moved and the spins started along c. All the others leave it out.", "The magnetic orders were compared without spin–orbit coupling, which is strong on Os, and can change which is lowest."], "caution": "Some of these results are doubtful; see the notes after them.", "values": {"magnetic_order": "antiferromagnetic", "kind_of_order_is_decided_in_this_method": true, "net_moment_μB_per_formula_unit": 0.0, "site_moments_μB": {"Os": [0.4, -0.4], "O2": [0.08, -0.08]}, "with_spin_orbit": {"sizes_of_spin_moments_μB": {"Os": 0.36}}, "without_it_on_the_same_k_points": {"sizes_of_spin_moments_μB": {"Os": 0.4}}, "list_of_orders": [{"order": "the ground state's order (spins opposed in all of the Os–Os pairs at 5.58 Å, none at 6.15 Å and none at 6.21 Å)", "energy_meV_per_magnetic_atom": -4.8}, {"order": "spins opposed in none of the Os–Os pairs at 5.58 Å, all at 6.15 Å and half at 6.21 Å", "energy_meV_per_magnetic_atom": -2.6}, {"order": "spins opposed in all of the Os–Os pairs at 5.58 Å, none at 6.15 Å and all at 6.21 Å", "energy_meV_per_magnetic_atom": -0.5}, {"order": "parallel spins", "energy_meV_per_magnetic_atom": 0}]}, "structure": {"cell": {"a": 6.147, "b": 10.796, "c": 5.583, "beta": 112.29}, "sites": [["K", "4g", 0, 0.1699, 0], ["Na", "2c", 0, 0, 0.5], ["Na", "4h", 0, 0.3484, 0.5], ["Os", "2b", 0, 0.5, 0], ["O", "4i", 0.3164, 0, 0.1972], ["O", "8j", 0.1984, 0.3751, 0.2261]], "relaxed_in": "r²SCAN", "starting_structure": "a calculated one from the Alexandria database"}, "ground_state": {"method": "r²SCAN", "program": "dft", "energy_above_hull_meV_per_atom": 47}, "notes_on_the_results": {"notes": ["By their coarse meshes of k-points, the list's energies can be several meV off.", "Spins are opposed in all of the Os–Os pairs at 5.58 Å and in none at 6.15 Å. The spins form alternating (001) layers, 5.2 Å apart.", "This is the lowest state found from seven collinear starts. The list's distances and energies, per Os, are from rougher runs with fewer k-points, on the structure relaxed from parallel spins. With the full k-points, and relaxed only where that promised a gain, this state lies 4.8 meV per Os below parallel spins. Relaxing this order promised next to no gain, so its structure is the one to which the parallel start relaxed. The list leaves out further states, from +2.1 up.", "Without a U, the gap in r²SCAN of a compound with moments on an open d shell can be several times too narrow."]}}